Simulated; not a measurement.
{"formula": "La2CoPtO6", "space_group": "P2_1/c", "property": "Bader charges", "method": {"name": "r²SCAN+U (U = 2.3 eV on Co), with Bader's analysis of the density", "program": "our DFT code", "known_error": "In our tests on over 100 crystals, our DFT code's and VASP's mean charges of an element differed by 0.01 e in the median, and by about 0.3 e at most, in perchlorates, where our DFT code's match a calculation with all the electrons."}, "notes": ["A Bader charge is not an oxidation state: in a salt it's usually smaller, and in an alloy it also counts how the atoms share the space.", "Our own script averages the atoms' charges, and gives any maximum of the density on a bond between two like atoms of a non-metal or metalloid to those atoms.", "The values leave out spin–orbit coupling.", "The remaining notes are on the crystal's structure and ground state.", "In our tests on oxides, the gap in r²SCAN with a U missed measured ones by 0.5 eV on average, and was about as often too wide as too narrow.", "r²SCAN+U can choose the wrong magnetic order, or give one to a crystal that really has none."], "structure": {"cell": {"a": 5.576, "b": 5.719, "c": 9.689, "beta": 125.13}, "sites": [["La", "4e", 0.2385, 0.0481, 0.7501], ["Co", "2a", 0, 0, 0], ["Pt", "2d", 0.5, 0, 0.5], ["O", "4e", 0.1611, 0.2022, 0.4543], ["O", "4e", 0.251, 0.7105, 0.4518], ["O", "4e", 0.3403, 0.024, 0.2522]], "relaxed_in": "r²SCAN+U (U = 2.3 eV on Co)", "starting_structure": "a calculated one from the Open Quantum Materials Database"}, "values": {"mean_charges_e": {"La": 2.16, "Co": 1.42, "Pt": 1.51, "O": -1.21}, "mean_basin_volumes_Å3": {"La": 17.5, "Co": 8.6, "Pt": 12.2, "O": 11.7}}, "ground_state": {"method": "r²SCAN+U", "program": "our DFT code", "energy_above_hull_meV_per_atom": 0, "magnetic_order": "antiferromagnetic"}, "run_times": {"this_property": ["Our DFT code, r²SCAN+U single point with Bader charges (40 atoms, 80 k-points, spin-polarised): 59 s on 16 vCPUs (AMD EPYC)."]}}